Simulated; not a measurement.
{"formula": "MgSn4", "space_group": "P2_1/c", "property": "relaxed structure and formation energy", "method": {"name": "r²SCAN", "program": "dft", "known_error": "On alloys and other crystals with few anions or none in our tests, it missed measured formation enthalpies by 0.05 eV per atom and volumes by 1.5% on average. Its competing phases and elements may have used any of our builds. Put on one zero, their energies agreed within 0.13 meV per atom in nine of ten, but about one magnetic run in fifty ended in another state."}, "notes": ["The values with spin–orbit coupling rest on a further run, with no atom moved. All the others leave it out.", "The hull is built from a list of measured and predicted phases of these elements, in the same method. Most of those were relaxed by a learned potential and then loosely by DFT, which in a few left the potential's cell as it was.", "The states at the Fermi level are averaged over about 0.1 eV.", "A label such as Sn1 counts that element's sites, in the structure's order.", "The formation energy is relative to hcp Mg and grey Sn.", "r²SCAN puts grey tin, the reference for Sn, about 0.1 eV per atom too far below white tin, the metal (against the real difference in Mehl et al., arXiv:2010.07168). So a metal's formation energy can be about 0.1 eV too high for each Sn atom, as our fit to measured intermetallics also finds, with a wide scatter. That changes its energy above the hull only where elemental Sn is a competing phase."], "values": {"formation_energy_eV_per_atom": 0.076, "energy_above_hull_meV_per_atom": 154, "cohesive_energy_eV_per_atom": 2.87, "band_gap_eV": 0.0, "states_at_fermi_level_per_eV_per_atom": 0.36, "unenhanced_sommerfeld_coefficient_mJ_per_K2_per_mol_of_atoms": 0.85, "density_g_per_cm3": 5.81, "volume_Å3_per_atom": 28.55, "magnetic_order": "none", "formation_energy_with_spin_orbit_eV_per_atom": 0.076, "band_gap_with_spin_orbit_eV": 0.0, "states_at_fermi_level_with_spin_orbit_per_eV_per_atom": 0.36, "dimensions_of_bonding": 3, "is_polar": false, "nearest_neighbours_Å": {"Sn–Sn": 2.9, "Mg–Sn": 2.93}, "neighbours": {"Mg": "10 Sn (4 at 2.93 to 2.95 and 6 at 3.44 to 3.63 Å) [2 more Sn at 4.29 Å]", "Sn1": "4 Sn (1 at 2.90, 2 at 2.98 and 1 at 3.13 Å) and 3 Mg (1 at 2.95, 1 at 3.44 and 1 at 3.63 Å)", "Sn2": "4 Sn (2 at 2.90, 1 at 2.98 and 1 at 3.13 Å) and 2 Mg at 2.93 and 3.63 Å [1 more Mg at 4.29 Å]"}, "lowest_mixture_of_other_formulas": [{"formula": "Sn", "share_of_atoms": 0.7}, {"formula": "Mg2Sn", "space_group": "Fm-3m", "share_of_atoms": 0.3, "formation_energy_eV_per_atom": -0.26, "structure_is_from": "the Materials Project"}], "energy_above_that_mixture_meV_per_atom": 154}, "structure": {"cell": {"a": 5.891, "b": 4.486, "c": 11.078, "beta": 102.75}, "sites": [["Mg", "2a", 0, 0, 0], ["Sn", "4e", 0.1438, 0.1113, 0.7185], ["Sn", "4e", 0.4672, 0.7438, 0.0803]], "relaxed_in": "r²SCAN", "before_relaxation": {"source": "a calculated one from the Alexandria database", "space_group": "P2_1/c", "cell": {"a": 6.07, "b": 4.5, "c": 10.832, "beta": 103.34}, "sites": [["Mg", "2a", 0, 0, 0], ["Sn", "4e", 0.1302, 0.0624, 0.706], ["Sn", "4e", 0.4879, 0.7498, 0.086]]}}, "notes_on_the_results": {"notes": ["DFT reaches this structure both by itself and after a learned potential has taken the relaxation's first steps. No distortion of lower symmetry was looked for, except any that an order of spins or orbitals brings, so the crystal may be unstable against one.", "Another structure of this formula, one built by analogy in space group Cmcm, lies 38 meV per atom above the crystal.", "No moments survive from a start with parallel spins."]}, "run_times": {"relaxation_and_ground_state": ["The learned potential PET-MAD, first guess at the structure, which DFT may not use (10 atoms): 13 s on 4 vCPUs (AMD EPYC).", "r²SCAN single point, 3 runs (10 atoms): from 12 s (120 k-points, light settings) to 25 s (36 k-points, spin-polarised) on 4 vCPUs (Intel Xeon), summing to 59 s.", "r²SCAN single point, 2 runs (10 atoms): 6 s (120 k-points, spin-polarised, light settings) and 47 s (324 k-points) on 16 vCPUs (Intel Xeon).", "r²SCAN relaxation, 3 runs (10 atoms): from 20 s (150 k-points, 5 steps) to 29 s (324 k-points, 6 steps) on 16 vCPUs (Intel Xeon), summing to 69 s.", "r²SCAN single point with band energies (10 atoms, 168 k-points, bands at 225 k-points): 19 s on 16 vCPUs (Intel Xeon).", "r²SCAN single point with density of states (10 atoms, 72 k-points, 576-point k-mesh for the density of states): 11 s on 16 vCPUs (Intel Xeon).", "r²SCAN+SOC single point with density of states (10 atoms, 72 k-points, 576-point k-mesh for the density of states): 52 s on 16 vCPUs (Intel Xeon).", "Together these used 59 vCPU-minutes."]}}